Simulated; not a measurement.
{"series": "added F (2 for each (1×1) cell), on bare B2 (110) faces of the class: metal", "what_changes": "the material, and with it the slab's cell and thickness", "about": "These values are gathered from the members' own records, and the series may have further members that aren't given here. A pair of members is compared in the methods that have both. The methods disagree on it if two put it in opposite orders, each by more than any stated margin, and it's otherwise too close to tell if one is within that margin. Signs are counted likewise. A percentage is null where the mean size is within the margin. Agreement between methods doesn't show that they're right.", "quantities": [{"quantity": "the mean energy of 1/2 F₂(g) → F(surface), in eV", "methods_and_checks": ["r²SCAN+rVV10, on the lowest structures that a search on learned potentials and DFT's relaxations found. A mean or a change counts from the starting surface. RPBE and rev-vdW-DF2 are single points on the r²SCAN+rVV10 structures and lattice, and of those only rev-vdW-DF2 has dispersion. The cell keeps the untreated lattice, so a modified layer can be strained. Energies have no zero-point, thermal or spin–orbit terms, and none is a barrier. Against measurements, r²SCAN+rVV10 overbound atoms on metals by a mean 12% of their bonds (28% for halogens), where RPBE erred by 5%, and its shifts of levels were off by 38%. Both missed our marks."], "members": [{"member": "bare NiAl(110), at 17.3 per nm²", "note": "Back bonds broken in the cell: 45. Added atoms that lie beneath a neighbour: 3. Atoms other than H, N, O, S and halogens that lie over 1.2 Å from the starting places that they best match: 6 Al (up to 5.6 Å; 4 lifted by over 1.5 Å, and at most 4.8) and 5 Ni (up to 4.7 Å). With so many moved, another matching of the atoms could give far fewer broken and new bonds. New bonds among the surface's own atoms: 23 Ni–Ni and 7 Al–Ni.", "r²SCAN+rVV10": -4.49, "RPBE": -3.89, "rev-vdW-DF2": -4.27}, {"member": "bare RuAl(110), at 16.0 per nm²", "note": "Back bonds broken in the cell: 36. Added atoms that lie beneath a neighbour: 8. Atoms other than H, N, O, S and halogens that lie over 1.2 Å from the starting places that they best match: 4 Al (up to 4.1 Å; 4 lifted by over 1.5 Å, and at most 3.5) and 4 Ru (up to 2.5 Å). With so many moved, another matching of the atoms could give far fewer broken and new bonds. New bonds among the surface's own atoms: 14 Ru–Ru. Its own record lists a doubt.", "r²SCAN+rVV10": -4.28, "RPBE": -3.73, "rev-vdW-DF2": -4.03}], "agreement": {"margin": 0.03, "all methods": {"on_each_member's_sign": {"agree": 2, "disagree": 0}, "on_each_pair's_order": {"agree": 1, "disagree": 0}}, "RPBE against r²SCAN+rVV10": {"on_each_member's_sign": {"agree": 2, "disagree": 0}, "on_each_pair's_order": {"agree": 1, "disagree": 0}, "mean_difference": 0.575, "mean_absolute_difference_as_percent_of_the_mean_size": 13.1, "mean_absolute_difference_in_changes_between_members_as_percent_of_their_mean_size": 23.8}, "rev-vdW-DF2 against r²SCAN+rVV10": {"on_each_member's_sign": {"agree": 2, "disagree": 0}, "on_each_pair's_order": {"agree": 1, "disagree": 0}, "mean_difference": 0.235, "mean_absolute_difference_as_percent_of_the_mean_size": 5.4, "mean_absolute_difference_in_changes_between_members_as_percent_of_their_mean_size": 14.3}}}, {"quantity": "the change of the work function, in eV", "methods_and_checks": ["r²SCAN+rVV10, on the lowest structures that a search on learned potentials and DFT's relaxations found. A mean or a change counts from the starting surface. RPBE and rev-vdW-DF2 are single points on the r²SCAN+rVV10 structures and lattice, and of those only rev-vdW-DF2 has dispersion. The cell keeps the untreated lattice, so a modified layer can be strained. Energies have no zero-point, thermal or spin–orbit terms, and none is a barrier. Against measurements, r²SCAN+rVV10 overbound atoms on metals by a mean 12% of their bonds (28% for halogens), where RPBE erred by 5%, and its shifts of levels were off by 38%. Both missed our marks. A rebuilt layer's shift of levels depends on the structure that its search ended in, which all the methods share. In 76 such layers a second search moved it by a mean 22% (0.24 eV) in r²SCAN+rVV10, and by up to 2 eV, with a change of sign. It moved 78 plain overlayers' shifts by a mean 4%, and seven of those by 0.05 to 0.5 eV."], "members": [{"member": "bare NiAl(110), at 17.3 per nm²", "r²SCAN+rVV10": 0.8, "RPBE": 0.84, "rev-vdW-DF2": 0.87}, {"member": "bare RuAl(110), at 16.0 per nm²", "note": "Its own record lists a doubt.", "r²SCAN+rVV10": 1.14, "RPBE": 1.25, "rev-vdW-DF2": 1.26}], "agreement": {"margin": 0.03, "all methods": {"on_each_member's_sign": {"agree": 2, "disagree": 0}, "on_each_pair's_order": {"agree": 1, "disagree": 0}}, "RPBE against r²SCAN+rVV10": {"on_each_member's_sign": {"agree": 2, "disagree": 0}, "on_each_pair's_order": {"agree": 1, "disagree": 0}, "mean_difference": 0.075, "mean_absolute_difference_as_percent_of_the_mean_size": 7.7, "mean_absolute_difference_in_changes_between_members_as_percent_of_their_mean_size": 20.6}, "rev-vdW-DF2 against r²SCAN+rVV10": {"on_each_member's_sign": {"agree": 2, "disagree": 0}, "on_each_pair's_order": {"agree": 1, "disagree": 0}, "mean_difference": 0.095, "mean_absolute_difference_as_percent_of_the_mean_size": 9.8, "mean_absolute_difference_in_changes_between_members_as_percent_of_their_mean_size": 14.7}}}]}